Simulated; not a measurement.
{"formula": "Ba11Ta6S26", "space_group": "P1", "property": "refractive index and optical absorption", "method": {"name": "r²SCAN+rVV10 by independent particles, moved to HSE06's gap, without excitons, local fields, phonons or spin–orbit coupling", "program": "dft", "known_error": "In our tests on 54 crystals with direct gaps over 1.2 eV, it missed the refractive index measured below the gap by 3% on average, while Abbe numbers were about a quarter too high, and absorption near the edge was often only half the measured."}, "notes": ["The onsets share the error of HSE06's gap. In our tests on 150 semiconductors to which it gave 1 to 4 eV, HSE06 missed the measured gap by 0.3 eV on average, and was up to about 1 eV too narrow in ionic ones."], "caution": "Some of these results are doubtful; see the notes after them.", "structure": {"cell": {"a": 6.818, "b": 11.957, "c": 14.45, "alpha": 82.44, "beta": 75.27, "gamma": 89.51}, "sites": [["Ba", "1a", 0, 0, 0], ["Ba", "1a", 0.0263, 0.3629, 0.7895], ["Ba", "1a", 0.111, 0.727, 0.6099], ["Ba", "1a", 0.2098, 0.431, 0.3925], ["Ba", "1a", 0.3088, 0.7902, 0.2045], ["Ba", "1a", 0.4096, 0.4593, 0.0031], ["Ba", "1a", 0.517, 0.8558, 0.7872], ["Ba", "1a", 0.6229, 0.2204, 0.6118], ["Ba", "1a", 0.7152, 0.9278, 0.3987], ["Ba", "1a", 0.8118, 0.2995, 0.2076], ["Ba", "1a", 0.925, 0.6568, 0.9927], ["Ta", "1a", 0.0559, 0.0342, 0.7307], ["Ta", "1a", 0.1648, 0.0877, 0.4936], ["Ta", "1a", 0.2886, 0.1099, 0.2537], ["Ta", "1a", 0.5615, 0.5311, 0.7287], ["Ta", "1a", 0.6457, 0.5835, 0.4961], ["Ta", "1a", 0.7832, 0.6189, 0.2632], ["S", "1a", -0.0072, 0.8558, 0.8169], ["S", "1a", 0.0134, 0.056, 0.2015], ["S", "1a", 0.0757, 0.5513, 0.178], ["S", "1a", 0.1413, 0.2244, 0.602], ["S", "1a", 0.2186, 0.9393, 0.3829], ["S", "1a", 0.2591, 0.6093, 0.8022], ["S", "1a", 0.2989, 0.0964, 0.8019], ["S", "1a", 0.3142, 0.7951, 0.9966], ["S", "1a", 0.3033, 0.3029, 0.2013], ["S", "1a", 0.3591, 0.9704, 0.5957], ["S", "1a", 0.3614, 0.4805, 0.6018], ["S", "1a", 0.4676, 0.1686, 0.3806], ["S", "1a", 0.4563, 0.6836, 0.3976], ["S", "1a", 0.5068, 0.3509, 0.8088], ["S", "1a", 0.5601, 0.5512, 0.1848], ["S", "1a", 0.5497, 0.0507, 0.1448], ["S", "1a", 0.6262, 0.7233, 0.6022], ["S", "1a", 0.7101, 0.4376, 0.3888], ["S", "1a", 0.7551, 0.6042, 0.816], ["S", "1a", 0.7836, 0.119, 0.8186], ["S", "1a", 0.8062, 0.8035, 0.1854], ["S", "1a", 0.8562, 0.4754, 0.5982], ["S", "1a", 0.8727, 0.9802, 0.6061], ["S", "1a", 0.9357, 0.3933, 0.9979], ["S", "1a", 0.9588, 0.6763, 0.389], ["S", "1a", 0.9509, 0.1826, 0.4073]], "relaxed_in": "r²SCAN+rVV10", "starting_structure": "a calculated one from the Materials Project"}, "values": {"refractive_index_at_long_wavelengths": 2.66, "electronic_permittivity": 7.1, "refractive_index_at_589_nm": 3.12, "refractive_index_at_589_nm_by_polarisation": {"at 35° from c": 3.09, "at 40° from b": 3.13, "at 36° from a": 3.15}, "birefringence_at_long_wavelengths": 0.017, "birefringence_at_589_nm": 0.057, "abbe_number": null, "onset_of_direct_absorption_at_1_per_μm_eV": 1.69, "onset_above_band_gap_eV": 0.28, "onset_of_direct_absorption_at_10_per_μm_eV": 2.38, "direct_absorption_at_589_nm_per_μm": 5.0, "efficiency_of_an_ideal_solar_cell_0.5_μm_thick_by_direct_absorption_percent": 24.0}, "ground_state": {"method": "r²SCAN+rVV10", "program": "dft", "energy_above_hull_meV_per_atom": 22, "magnetic_order": "none"}, "notes_on_the_results": {"notes": ["Every transition is moved up by 0.48 eV, which makes the least direct gap 1.40 eV, as in HSE06. That is also its band gap.", "The transition across r²SCAN+rVV10's least direct gap, at Γ, is forbidden or nearly so: its Kane energy 2|p|²/m is under 0.01 eV. The first transition at that point whose mean Kane energy is 1 eV or more lies 1.14 eV higher.", "Some polarisation reaches 1 per μm at 1.61 eV, and at 1.75 eV all of them do, a spread of 0.14 eV. The first polarisation lies at 25° from a and the last at 15° from c, 90° apart.", "Up to 8 eV, the mean ε₂, smoothed by 0.1 eV, has peaks of 7.6 at 3.1 eV and 7.0 at 5.9 eV.", "Light of 589 nm lies above the direct gap, so the index there is the real part of a complex one, which we haven't tested and which can change fast with the wavelength. The mean index rises by 0.2736 from 656 to 486 nm, for an Abbe number of 7.8, which doesn't count, since the crystal absorbs at or near those wavelengths.", "Sunlight (AM1.5G) offers 32.8 mA/cm² above the band gap of 1.40 eV, of which a film 500 nm thick on a mirror, with no reflection at its front, absorbs 23.8. With only the radiative loss of a perfect absorber with that gap, a film's efficiency would be 24.0%.", "The remaining notes are on the crystal's structure and ground state.", "The crystal's relaxation moved far from the starting structure.", "At its size, the gap in r²SCAN+rVV10 is typically 20 to 40% too narrow, by our tests, and can be under half the real one."]}, "run_times": {"this_property": ["HSE06 single point with band energies (43 atoms, 4 k-points, bands at 6 k-points): 91 s on 32 vCPUs (Intel Xeon).", "HSE06 single point (43 atoms, 4 k-points): 71 s on 32 vCPUs (Intel Xeon).", "r²SCAN+rVV10 single point with independent-particle optics (43 atoms, 36 k-points, 18-point k-mesh for the optics, 459 bands, k·p interpolation between the k-points): 6.4 min on 16 vCPUs (Intel Xeon).", "r²SCAN+rVV10 single point with independent-particle optics (43 atoms, 36 k-points, 1 k-point for the optics, 149 empty bands): 3.9 min on 16 vCPUs (Intel Xeon).", "Together these used 4.2 vCPU-hours."]}}